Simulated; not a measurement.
{"formula": "Zr4Fe2Ga5", "space_group": "P2/m", "property": "relaxed structure and formation energy", "method": {"name": "r²SCAN", "program": "dft", "known_error": "On magnetic metals in our tests, it missed measured formation enthalpies by 0.08 eV per atom and volumes by 2% on average. Its competing phases and elements may have used any of our builds. Put on one zero, their energies agreed within 0.13 meV per atom in nine of ten, but about one magnetic run in fifty ended in another state."}, "notes": ["The hull is built from a list of measured and predicted phases of these elements, in the same method. Most of those were relaxed by a learned potential and then loosely by DFT, which in a few left the potential's cell as it was.", "In our tests the cohesive energies of 22 transition metals missed by 0.4 eV per atom on average, and a compound carries its elements' errors in proportion.", "The states at the Fermi level are averaged over about 0.1 eV.", "A label such as Zr1 counts that element's sites, in the structure's order.", "The formation energy is relative to ω-Zr (lower in r²SCAN than its usual form), ferromagnetic bcc Fe and α-Ga.", "Our list of phases has no other structure of this formula, so none was compared.", "r²SCAN puts the magnetic metals Cr, Fe and Co too low in energy beside many of their compounds, so one that has been made can seem unstable, most of all where that element is among its competing phases. In our tests, the formation energies of CoSb, Co₂P, Zr₂Co, HfCo₂, FeGe, FeSi and Cr₃Si lay about 0.1 to 0.2 eV per atom above measured ones, but those of Pt's alloys with Cr or Fe (CrPt₃, FePt, FePt₃ and Fe₃Pt) lay about as far below.", "r²SCAN can give a metal moments that are too large, or that the real one lacks, and can choose the wrong order."], "caution": "Some of these results are doubtful; see the notes after them.", "values": {"formation_energy_eV_per_atom": -0.401, "energy_above_hull_meV_per_atom": 175, "cohesive_energy_eV_per_atom": 4.61, "band_gap_eV": 0.0, "states_at_fermi_level_per_eV_per_atom": 0.47, "unenhanced_sommerfeld_coefficient_mJ_per_K2_per_mol_of_atoms": 1.11, "density_g_per_cm3": 7.08, "volume_Å3_per_atom": 17.59, "magnetic_order": "ferromagnetic", "kind_of_order_is_decided_in_this_method": false, "net_moment_μB_per_formula_unit": 2.93, "dimensions_of_bonding": 3, "is_polar": false, "nearest_neighbours_Å": {"Fe–Fe": 2.3, "Fe–Ga": 2.62, "Ga–Ga": 2.64, "Zr–Fe": 2.68}, "neighbours": {"Zr1": "4 Fe (2 at 2.68 and 2 at 2.74 Å), 6 Ga (2 at 2.94, 2 at 2.97 and 2 at 2.99 Å) and 3 Zr (2 at 3.26 and 1 at 3.49 Å)", "Zr2": "2 Fe at 2.70 Å, 8 Ga at 2.90 to 2.99 Å and 3 Zr (2 at 3.26 and 1 at 3.40 Å)", "Fe": "1 Fe at 2.30 Å, 2 Ga at 2.62 Å and 6 Zr (2 at 2.68, 2 at 2.70 and 2 at 2.74 Å)", "Ga1": "6 Ga (2 at 2.64, 2 at 2.69 and 2 at 3.26 Å) and 4 Zr at 2.94 Å", "Ga2": "1 Fe at 2.62 Å, 4 Ga (1 at 2.64, 1 at 2.80 and 2 at 3.26 Å) and 6 Zr (2 at 2.94 and 4 at 2.99 Å)", "Ga3": "1 Fe at 2.62 Å, 4 Ga (1 at 2.69, 1 at 2.80 and 2 at 3.26 Å) and 6 Zr (2 at 2.90 and 4 at 2.97 Å)"}, "lowest_mixture_of_other_formulas": [{"formula": "ZrGa", "space_group": "I4_1/amd", "share_of_atoms": 0.509, "formation_energy_eV_per_atom": -0.724, "structure_is_from": "the Materials Project"}, {"formula": "Zr2Ga3", "space_group": "Fdd2", "share_of_atoms": 0.273, "formation_energy_eV_per_atom": -0.686, "structure_is_from": "the Materials Project"}, {"formula": "Fe5Ga", "space_group": "C2/m", "share_of_atoms": 0.218, "formation_energy_eV_per_atom": -0.09, "structure_is_by_analogy": true}], "energy_above_that_mixture_meV_per_atom": 175}, "structure": {"cell": {"a": 6.879, "b": 3.263, "c": 8.652, "beta": 95.02}, "sites": [["Zr", "2m", 0.2496, 0, 0.5568], ["Zr", "2m", 0.3299, 0, 0.1313], ["Fe", "2n", 0.4354, 0.5, 0.3727], ["Ga", "1b", 0, 0.5, 0], ["Ga", "2n", 0.057, 0.5, 0.3057], ["Ga", "2n", 0.3206, 0.5, 0.8434]], "relaxed_in": "r²SCAN", "before_relaxation": {"source": "a calculated one from the Open Quantum Materials Database", "space_group": "P2/m", "cell": {"a": 6.975, "b": 3.292, "c": 8.502, "beta": 93.25}, "sites": [["Zr", "2m", 0.2741, 0, 0.5686], ["Zr", "2m", 0.3141, 0, 0.1446], ["Fe", "2n", 0.4237, 0.5, 0.364], ["Ga", "1b", 0, 0.5, 0], ["Ga", "2n", 0.0526, 0.5, 0.3283], ["Ga", "2n", 0.3447, 0.5, 0.8575]]}}, "notes_on_the_results": {"notes": ["DFT reaches this structure both by itself and after a learned potential has taken the relaxation's first steps. No distortion of lower symmetry was looked for, except any that an order of spins or orbitals brings, so the crystal may be unstable against one.", "The magnetic order is undecided, since the lowest states are too close to rank with confidence."]}, "run_times": {"relaxation_and_ground_state": ["The learned potential PET-OMat, first guess at the structure, which DFT may not use (11 atoms): 13 s on 4 vCPUs (AMD EPYC).", "r²SCAN single point, 3 runs (11 atoms): from 21 s (48 k-points, spin-polarised) to 24 s (240 k-points, light settings) on 4 vCPUs (Intel Xeon), summing to 68 s.", "r²SCAN single point, 30 runs (spin-polarised): from 8 s (11 atoms, 264 k-points, light settings) to 58 s (22 atoms, 240 k-points) on 16 vCPUs, summing to 16 min.", "r²SCAN relaxation, 3 runs (spin-polarised): from 33 s (11 atoms, 72 k-points, 10 steps) to 1.8 min (22 atoms, 108 k-points, 8 steps) on 16 vCPUs (Intel Xeon), summing to 3.7 min.", "r²SCAN single point with band energies (11 atoms, 448 k-points, bands at 337 k-points, spin-polarised): 66 s on 16 vCPUs (Intel Xeon).", "Together these used 5.6 vCPU-hours."]}}